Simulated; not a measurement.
{"material": "amorphous Ga₄₃Sn₂₆In₂₅W₆ oxide", "nominal_atomic_percent": {"Ga": 15.81, "In": 9.19, "O": 63.24, "Sn": 9.56, "W": 2.21}, "how_its_cells_were_made": "The learned potential PET-MAD-S 1.6 cooled 6 melts of about 102 atoms (starting temperature 3600 to 3800 K) at 79 to 83 K/ps, with its pressure corrected to DFT's, to 45% of their starting temperature, and then to 300 K in a few ps. VASP, in r²SCAN+rVV10 without spin, then relaxed each glass's atoms and volume at 0 K. Springs kept the hot anions from pairing. So fast a quench leaves more disorder than a real glass has, and the composition may really crystallise or unmix.", "cell": "Number 2 of 6. One cell's values scatter about the glass's.", "atoms_in_the_cell": {"Ga": 17, "In": 9, "O": 65, "Sn": 10, "W": 2}, "structure": {"method": "A learned potential's quench, last relaxed in r²SCAN+rVV10 by our DFT code.", "cubic_cell_side_angstrom": 10.857, "positions_angstrom": {"Ga": [[1.7, 0.35, 9.91], [10.82, 2.23, 7.28], [3.69, 3.42, 3.77], [7.89, 0.69, 7.91], [10.25, 8.87, 3.75], [4.54, 10.75, 8.39], [3.23, 3.14, 9.26], [1.42, 5.96, 3.44], [8.1, 3.46, 6.92], [5.73, 8.85, 6.34], [8.64, 7.97, 5.86], [7.19, 2.5, 2.73], [4.25, 2.27, 0.94], [5.32, 5.01, 6.77], [5.94, 1.09, 5.54], [1.49, 5.81, 9.72], [7.54, 6.45, 8.05]], "In": [[6.44, 4.29, 0.08], [7.12, 7.73, 1.2], [1.33, 3.17, 1.11], [10.45, 5.59, 7.08], [7.62, 10.25, 3.67], [1.34, 8.59, 1.53], [2.84, 9.64, 4.74], [2.4, 8.32, 8.31], [0.49, 0.92, 4.1]], "O": [[10.24, 8.87, 5.63], [7.44, 2.58, 10.2], [3.08, 2.54, 2.3], [6.92, 4.6, 5.93], [4.75, 2.57, 5.1], [1.12, 9.78, 3.48], [3.3, 5.16, 3.21], [7.11, 1.89, 6.76], [3.65, 1.6, 8.3], [2.55, 1.78, 10.72], [2.49, 7.56, 3.29], [8.04, 4.63, 8.41], [2.34, 3.38, 5.06], [0.72, 0.72, 8.35], [9.17, 2.11, 8.27], [4.05, 5.87, 5.73], [10.53, 2.31, 10.79], [5.96, 6.26, 0.24], [10.44, 0.88, 5.98], [5.16, 0.63, 0.82], [4.54, 0.21, 6.46], [9.87, 3.7, 6.39], [3.03, 10.08, 9.31], [5.73, 5.95, 8.31], [0.99, 5.81, 5.25], [6.86, 10.19, 5.72], [4.74, 3.27, 10.33], [5.27, 8.0, 2.44], [8.37, 8.37, 4.0], [9.62, 10.52, 2.97], [2.26, 0.75, 5.14], [0.67, 10.38, 0.45], [8.26, 6.2, 2.51], [8.22, 3.74, 3.66], [8.81, 10.56, 10.53], [8.91, 10.02, 7.81], [4.35, 10.43, 3.25], [1.58, 3.16, 7.46], [8.15, 1.45, 1.58], [5.53, 8.94, 10.84], [8.73, 4.78, 0.44], [3.22, 7.03, 9.68], [6.8, 1.23, 3.92], [10.64, 4.92, 9.18], [1.59, 6.2, 7.81], [9.04, 6.11, 5.18], [3.91, 4.02, 7.51], [4.83, 8.8, 7.98], [6.38, 0.23, 8.99], [10.81, 7.4, 2.72], [2.23, 4.3, 10.35], [9.1, 7.85, 0.47], [0.24, 8.84, 8.81], [4.47, 8.41, 5.09], [9.25, 7.19, 7.62], [5.79, 3.29, 1.9], [6.89, 9.86, 1.74], [3.19, 9.32, 1.07], [0.78, 6.93, 0.19], [0.52, 4.91, 2.15], [6.06, 5.86, 3.85], [1.88, 9.27, 6.6], [6.96, 7.46, 6.43], [0.2, 1.92, 2.41], [7.37, 7.83, 9.31]], "Sn": [[4.28, 6.82, 3.86], [0.08, 10.07, 7.12], [9.18, 8.75, 9.46], [10.02, 0.71, 1.15], [10.02, 6.15, 1.22], [5.18, 7.45, 9.58], [9.27, 3.54, 9.8], [7.04, 0.64, 0.04], [3.2, 1.97, 6.39], [2.37, 4.9, 6.4]], "W": [[7.77, 5.41, 4.11], [4.79, 9.7, 1.69]]}}, "density": {"method": "The volume that VASP's r²SCAN+rVV10 gave after the learned potential's quench.", "known_error": "It was 4% from the measured density (root mean square) in 45 oxide glasses and dense films.", "g_per_cm3": 6.25}, "thermal_conductivity": {"method": "Calculated by the harmonic theory of Allen and Feldman, in r²SCAN+rVV10 without spin, by our plane-wave PAW DFT code. That relaxed the cell's atoms again at its volume, to 0.003 eV/Å, and found its force constants by perturbation theory, at 500 eV and Γ. They were interpolated to 4×4×4 wavevectors, with the long-ranged forces of the Born charges. A mode's diffusivity sums its couplings to the others by the heat flux, and we gave that sum's delta function a Gaussian's standard deviation of 1.1 meV, which is four spacings of the lower half of the modes. The modes have Bose–Einstein statistics, and the structure is frozen at every temperature. Anharmonicity, the long free paths of sound waves, any electrons' heat and a film's interfaces are left out.", "known_error": "It usually reads low, and it failed its check on films. For about 55 bulk oxide glasses at room temperature, it gave a median 0.8 of the measured value, and 0.65 to 1.1 for eight in ten. About a quarter of those were measured as diffusivities, which we multiplied by our own heat capacities. For 19 oxide and nitride films the median was 0.8 too, but that range was 0.5 to 1.6, and it predicted the changes between one laboratory's films no better than assuming none. In–Zn and In–Ga–Zn oxides read 0.45 to 0.75, and no oxide of Hf or Zr could be checked. Other temperatures are nearly unchecked, and the cold values can be much lower still, as Si₃N₄'s was at 100 K.", "at_300_k_w_per_m_k": 0.79, "along_x_y_and_z_at_300_k_w_per_m_k": [0.788, 0.794, 0.788], "by_temperature_w_per_m_k": {"100 K": 0.423, "150 K": 0.568, "200 K": 0.669, "250 K": 0.74, "300 K": 0.79, "400 K": 0.852, "500 K": 0.886, "600 K": 0.906}}, "dielectric_response": {"method": "Perturbation theory in r²SCAN+rVV10 by our DFT code, on a shifted 2×2×2 mesh, with the ions' part from the harmonic modes at Γ. One soft mode can dominate that part in a cell.", "known_error": "These weren't themselves checked against measurements. In 356 oxide cells both constants were a median 2% above those of a method in VASP, whose static constant erred by about 25% against measured oxides. That one was 1.6 to 1.8 times too high for five of nine films with much La or Zr, and only 0.4 to 0.6 of the four highest measured constants, those of Nb₂O₅, SrTa₂O₆, LaLuO₃ and a bismuth borate.", "electronic_dielectric_constant": 4.04, "static_dielectric_constant": 13.8, "mean_born_charges_e": {"Ga": 3.06, "In": 3.36, "O": -2.08, "Sn": 4.12, "W": 5.85}}, "run_times": ["r²SCAN+rVV10 relaxation, perturbation theory with a field and Allen–Feldman sums in our DFT code (103 atoms): 695 s on 16 vCPUs (AMD EPYC)."]}